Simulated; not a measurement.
{"film": "amorphous In–Ga–Zn oxide (In:Ga:Zn = 1:3:6)", "defect": "one added H", "method": "Plane-wave PAW DFT in VASP 6.6.1, with the potentials In_d, Ga_d_GW, Zn, O and H, at 450 eV, in a periodic amorphous cell of about 72 metal atoms, made self-consistent at the one k-point (¼, ¼, ¼). Each run begins with a rough one in PBEsol, which in a charged cell gives a BRMIX warning, as it starts from neutral atoms. Every run is a single point at a structure that r²SCAN relaxed in our DFT code, in a cell that a learned potential had quenched. A defect's structure is a minimum from a search about one site. It needn't be the lowest there, nor its charge the stable one. The cell has one defect for about 100 O, and a uniform background cancels any charge. Its O are matched to the perfect film's by the least movement, which also names any vacant site, and a distance from the defect is from the nearest of that site and its H. r²SCAN and LAK are meta-GGAs, and HSE06 is a screened hybrid. A shift is a core electron's binding energy, as XPS sees it, less its element's mean in the perfect cell. An initial-state shift has no hole, and is that of the depth of r²SCAN's 1s level, for the metals too. A shift with the hole comes from the cost in total energy of taking an electron from one atom's O 1s, In 3d, Ga 2p or Zn 2p shell and out of the cell, while the valence electrons relax, without spin, and the atoms and the other core electrons are held. That cost less the 1s level's depth is set against its mean over eight O, or two atoms of that metal, drawn at random from the perfect cell, and the difference is added to the initial-state shift. A defect's cell is aligned with the perfect one on the levels of the half of the atoms that lie furthest from the defect. The atoms described are any hydroxyl's O, the nearest metal to any H on metal and, where electrons are trapped, the nearby metal or pair of metals whose spheres gain most s electrons in r²SCAN. Beside an H, those must also match the metals that hold the electrons in our DFT code. If that leaves no O or no metal, the most changed one is added, which is that within 4 Å whose 1s level the defect moves most, up or down. In, Ga and Zn count as bonded to O within 2.65, 2.35 and 2.5 Å, and to H within 2.45, 2.2 and 2.25, and H to O within 1.3. Sites with no such form, which can be most of them, give no value. Two sites that lead to one form count once, and a quantity is over those that have it in all its methods.", "film's_making": "The film is modelled by 8 cubic, periodic and stoichiometric cells of 154 atoms, with no surface and no hydrogen of their own. A learned potential cooled each from a melt, at 10 K/ps from 1,900 to 700 K, at no pressure. r²SCAN relaxed the cells to zero pressure, though a cube keeps a shear stress of about 1 GPa, and aged them: it put a vacancy (neutral, and +2) or a proton at each O, or a hydride beside each metal atom, relaxed, undid that and relaxed again, and kept any form that was over 0.04 eV lower with no O–O or metal–metal bond. A wider search can still find lower ones. A sputtered or ALD film isn't made so, and its structure may differ.", "known_errors": "An initial-state shift can have the wrong sign beside a defect: in our first 450 or so defects, r²SCAN's hole added 0.4 to 1.0 eV at a hydroxyl, and took 0.3 to 1.0 eV from a metal with trapped electrons, 0.2 ± 0.1 from a hydride's metal and 0.1 ± 0.2 from an O beside a vacancy. Beside a charged defect that was alone, with no free carriers, the shifts would be roughly 0.2 eV higher for each positive charge and lower for each negative one, which can be 100% of them, and that isn't added. The few drawn atoms leave the zero of the shifts with a hole unsure by about 0.04 eV, or 8% of a shift of 0.5 eV. In five defects' cells, a cutoff of 600 eV or four k-points moved r²SCAN's shifts by at most 0.01 eV, or 2% of their mean size. Between gases, such shifts were within about 5% of those of PySCF with all electrons, though each metal had only two or three gases. No larger cell was tried, and no second code has repeated a film.", "lab_check": "Against hydroxyls' measured O 1s shifts in eight crystalline hydroxides and oxyhydroxides, r²SCAN's were 14% (0.16 eV) off on average, mostly too small, which passes our bar of 25%. LAK's and HSE06's were 12% off. In amorphous InGaZnO₄, ZnGa₂O₄ and ZnAl₂O₄, seven separations of O 1s from a metal's line, less the same in that metal's own oxide, were 92% (0.23 eV) off in r²SCAN, which misses that bar, though the sources themselves scatter by 0.1 to 0.3 eV. The shifts of metal–metal bonds in GaSe and InSe had the right sign and were 33% too small, but are too few for a test. No shift at a vacancy or a hydride was checked.", "summary_of": "XPS shifts", "density_g/cm³": 5.44, "cells": 8, "the Ga 2p shift of a metal with a share of the trapped electrons at charge −1 (with two electrons trapped on metals), with the hole, in eV": {"values": 11, "how_many_of_those_are_of_a_form_that": {"lies over another that a wider search found at its site": 2, "is of a sort that in HSE06 is almost never as stable as charge +1, except in Ga-rich films with no In": 11, "leaves a lasting rearrangement of the film": 3, "is shallow in r²SCAN, and may ionise in a larger cell": 1}, "mean": {"r²SCAN": -0.5, "LAK": -0.53, "HSE06": -0.57}, "standard_deviation": {"r²SCAN": 0.2, "LAK": 0.21, "HSE06": 0.22}, "least": {"r²SCAN": -0.91, "LAK": -0.94, "HSE06": -0.98}, "most": {"r²SCAN": -0.31, "LAK": -0.31, "HSE06": -0.33}}, "the Ga 2p shift of the most changed metal within 4 Å at charge +1, with the hole, in eV": {"values": 6, "how_many_of_those_are_of_a_form_that": {"leaves a lasting rearrangement of the film": 1, "lies over another that a wider search found at its site": 1}, "mean": {"r²SCAN": 0.21, "LAK": 0.22, "HSE06": 0.21}, "standard_deviation": {"r²SCAN": 0.19, "LAK": 0.19, "HSE06": 0.21}, "least": {"r²SCAN": 0.02, "LAK": 0.04, "HSE06": 0.02}, "most": {"r²SCAN": 0.44, "LAK": 0.46, "HSE06": 0.47}}, "the Ga 2p shift of the nearest metal to an H on metal at charge −1, with the hole, in eV": {"values": 8, "how_many_of_those_are_of_a_form_that": {"is of a sort that usually isn't the lowest at this charge": 8, "leaves a lasting rearrangement of the film": 1}, "mean": {"r²SCAN": -0.21, "LAK": -0.19, "HSE06": -0.23}, "standard_deviation": {"r²SCAN": 0.24, "LAK": 0.24, "HSE06": 0.25}, "least": {"r²SCAN": -0.49, "LAK": -0.47, "HSE06": -0.54}, "most": {"r²SCAN": 0.19, "LAK": 0.22, "HSE06": 0.18}}, "the In 3d shift of a metal with a share of the trapped electrons at charge −1 (with two electrons trapped on metals), with the hole, in eV": {"values": 17, "how_many_of_those_are_of_a_form_that": {"is of a sort that in HSE06 is almost never as stable as charge +1, except in Ga-rich films with no In": 17, "lies over another that a wider search found at its site": 2, "leaves a lasting rearrangement of the film": 9, "is shallow in r²SCAN, and may ionise in a larger cell": 3}, "mean": {"HSE06": -0.48}, "standard_deviation": {"r²SCAN": 0.27, "LAK": 0.27, "HSE06": 0.32}, "least": {"r²SCAN": -1.02, "LAK": -0.99, "HSE06": -1.18}, "most": {"r²SCAN": -0.02, "LAK": -0.06, "HSE06": -0.06}, "mean_by_the_atom's_neighbours,_or_for_a_hydroxyl's_H_by_its_O's": {"3 O (6 values)": {"r²SCAN": -0.21, "LAK": -0.23, "HSE06": -0.25}, "4 O (10 values)": {"r²SCAN": -0.53, "LAK": -0.53, "HSE06": -0.62}}}, "the O 1s shift of a hydroxyl's O at charge +1, with the hole, in eV": {"values": 31, "how_many_of_those_are_of_a_form_that": {"leaves a lasting rearrangement of the film": 9, "relaxes to another structure in HSE06": 1, "lies over another that a wider search found at its site": 1}, "mean": {"r²SCAN": 1.44, "LAK": 1.57, "HSE06": 1.47}, "standard_deviation": {"r²SCAN": 0.45, "LAK": 0.46, "HSE06": 0.47}, "least": {"r²SCAN": 0.47, "LAK": 0.56, "HSE06": 0.47}, "most": {"r²SCAN": 2.57, "LAK": 2.71, "HSE06": 2.64}, "mean_by_the_atom's_neighbours,_or_for_a_hydroxyl's_H_by_its_O's": {"GaZn (7 values)": {"r²SCAN": 1.51, "LAK": 1.65, "HSE06": 1.54}, "GaZn2 (3 values)": {"r²SCAN": 1.74, "LAK": 1.86, "HSE06": 1.78}, "InZn (3 values)": {"r²SCAN": 0.99, "LAK": 1.13, "HSE06": 1.01}, "InZn2 (6 values)": {"r²SCAN": 1.17, "LAK": 1.3, "HSE06": 1.19}, "Zn3 (8 values)": {"r²SCAN": 1.57, "LAK": 1.68, "HSE06": 1.6}}}, "the O 1s shift of a hydroxyl's O at charge −1 (with two electrons trapped on metals), with the hole, in eV": {"values": 32, "how_many_of_those_are_of_a_form_that": {"is of a sort that in HSE06 is almost never as stable as charge +1, except in Ga-rich films with no In": 32, "lies over another that a wider search found at its site": 4, "is shallow in r²SCAN, and may ionise in a larger cell": 9, "leaves a lasting rearrangement of the film": 15}, "mean": {"r²SCAN": 0.88, "LAK": 1.0, "HSE06": 0.87}, "standard_deviation": {"r²SCAN": 0.57, "LAK": 0.58, "HSE06": 0.6}, "least": {"r²SCAN": -0.05, "LAK": 0.04, "HSE06": -0.16}, "most": {"r²SCAN": 2.1, "LAK": 2.24, "HSE06": 2.14}, "mean_by_the_atom's_neighbours,_or_for_a_hydroxyl's_H_by_its_O's": {"GaZn (7 values)": {"r²SCAN": 0.9, "LAK": 1.03, "HSE06": 0.9}, "GaZn2 (9 values)": {"r²SCAN": 1.23, "LAK": 1.34, "HSE06": 1.23}, "InZn2 (3 values)": {"r²SCAN": 0.86, "LAK": 0.97, "HSE06": 0.84}, "Zn2 (4 values)": {"r²SCAN": 0.44, "LAK": 0.55, "HSE06": 0.4}, "Zn3 (4 values)": {"r²SCAN": 0.88, "LAK": 0.99, "HSE06": 0.86}}}, "the O 1s shift of the most changed O within 4 Å at charge −1, with the hole, in eV": {"values": 32, "how_many_of_those_are_of_a_form_that": {"is of a sort that usually isn't the lowest at this charge": 32, "leaves a lasting rearrangement of the film": 10}, "mean": {"r²SCAN": -0.25, "LAK": -0.26, "HSE06": -0.27}, "standard_deviation": {"r²SCAN": 0.46, "LAK": 0.47, "HSE06": 0.48}, "least": {"r²SCAN": -0.94, "LAK": -0.99, "HSE06": -0.99}, "most": {"r²SCAN": 0.77, "LAK": 0.79, "HSE06": 0.8}, "mean_by_the_atom's_neighbours,_or_for_a_hydroxyl's_H_by_its_O's": {"Ga2Zn (5 values)": {"r²SCAN": -0.08, "LAK": -0.07, "HSE06": -0.08}, "GaZn2 (9 values)": {"r²SCAN": -0.46, "LAK": -0.47, "HSE06": -0.49}, "GaZn3 (7 values)": {"r²SCAN": 0.02, "LAK": 0.01, "HSE06": 0.01}, "InGaZn (3 values)": {"r²SCAN": -0.46, "LAK": -0.45, "HSE06": -0.47}, "Zn4 (3 values)": {"r²SCAN": -0.65, "LAK": -0.69, "HSE06": -0.69}}}, "the Zn 2p shift of a metal with a share of the trapped electrons at charge −1 (with two electrons trapped on metals), with the hole, in eV": {"values": 29, "how_many_of_those_are_of_a_form_that": {"is shallow in r²SCAN, and may ionise in a larger cell": 9, "is of a sort that in HSE06 is almost never as stable as charge +1, except in Ga-rich films with no In": 29, "leaves a lasting rearrangement of the film": 16, "lies over another that a wider search found at its site": 4}, "mean": {"r²SCAN": -0.1, "LAK": -0.15, "HSE06": -0.17}, "standard_deviation": {"r²SCAN": 0.32, "LAK": 0.33, "HSE06": 0.36}, "least": {"r²SCAN": -1.06, "LAK": -1.17, "HSE06": -1.3}}, "the Zn 2p shift of the most changed metal within 4 Å at charge +1, with the hole, in eV": {"values": 22, "how_many_of_those_are_of_a_form_that": {"leaves a lasting rearrangement of the film": 7, "relaxes to another structure in HSE06": 1}, "mean": {"r²SCAN": 0.31, "LAK": 0.31, "HSE06": 0.33}, "standard_deviation": {"r²SCAN": 0.39, "LAK": 0.4}, "least": {"r²SCAN": -0.33, "LAK": -0.33, "HSE06": -0.35}, "most": {"r²SCAN": 1.15, "LAK": 1.15, "HSE06": 1.22}, "mean_by_the_atom's_neighbours,_or_for_a_hydroxyl's_H_by_its_O's": {"3 O (4 values)": {"r²SCAN": 0.67, "LAK": 0.66, "HSE06": 0.72}, "4 O (15 values)": {"r²SCAN": 0.28, "LAK": 0.28, "HSE06": 0.29}, "5 O (3 values)": {"r²SCAN": -0.03, "LAK": 0.0, "HSE06": -0.03}}}, "the Zn 2p shift of the nearest metal to an H on metal at charge −1, with the hole, in eV": {"values": 23, "how_many_of_those_are_of_a_form_that": {"is of a sort that usually isn't the lowest at this charge": 23, "leaves a lasting rearrangement of the film": 9}, "mean": {"r²SCAN": 0.11, "LAK": 0.09, "HSE06": 0.09}, "standard_deviation": {"r²SCAN": 0.27, "LAK": 0.3, "HSE06": 0.29}, "least": {"r²SCAN": -0.3, "LAK": -0.39, "HSE06": -0.33}, "most": {"r²SCAN": 0.74, "LAK": 0.79, "HSE06": 0.76}, "mean_by_the_atom's_neighbours,_or_for_a_hydroxyl's_H_by_its_O's": {"3 O and 1 H (18 values)": {"r²SCAN": 0.13, "LAK": 0.1, "HSE06": 0.1}, "4 O and 1 H (5 values)": {"r²SCAN": 0.05, "LAK": 0.04, "HSE06": 0.04}}}, "the change from the perfect film in the mean initial-state shift of the O other than a hydroxyl's within 4 Å of the defect at charge +1, in eV": {"values": 31, "how_many_of_those_are_of_a_form_that": {"leaves a lasting rearrangement of the film": 9, "relaxes to another structure in HSE06": 1, "lies over another that a wider search found at its site": 1}, "mean": {"r²SCAN": 0.1}, "standard_deviation": {"r²SCAN": 0.08}, "least": {"r²SCAN": -0.13}, "most": {"r²SCAN": 0.21}}, "the change from the perfect film in the mean initial-state shift of the O other than a hydroxyl's within 4 Å of the defect at charge −1 (with two electrons trapped on metals), in eV": {"values": 32, "how_many_of_those_are_of_a_form_that": {"is of a sort that in HSE06 is almost never as stable as charge +1, except in Ga-rich films with no In": 32, "lies over another that a wider search found at its site": 4, "is shallow in r²SCAN, and may ionise in a larger cell": 9, "leaves a lasting rearrangement of the film": 15}, "mean": {"r²SCAN": -0.09}, "standard_deviation": {"r²SCAN": 0.11}, "least": {"r²SCAN": -0.34}, "most": {"r²SCAN": 0.17}}, "the change from the perfect film in the mean initial-state shift of the O within 4 Å of the defect at charge −1, in eV": {"values": 32, "how_many_of_those_are_of_a_form_that": {"is of a sort that usually isn't the lowest at this charge": 32, "leaves a lasting rearrangement of the film": 10}, "mean": {"r²SCAN": -0.11}, "standard_deviation": {"r²SCAN": 0.1}, "least": {"r²SCAN": -0.28}, "most": {"r²SCAN": 0.13}}, "the change from the perfect film in the number of the cell's O other than a hydroxyl's with an initial-state shift of over +0.8 eV at charge +1": {"values": 31, "how_many_of_those_are_of_a_form_that": {"leaves a lasting rearrangement of the film": 9, "relaxes to another structure in HSE06": 1, "lies over another that a wider search found at its site": 1}, "mean": {"r²SCAN": 0.23}, "standard_deviation": {"r²SCAN": 1.31}, "least": {"r²SCAN": -3.0}, "most": {"r²SCAN": 3.0}}, "the change from the perfect film in the number of the cell's O other than a hydroxyl's with an initial-state shift of over +0.8 eV at charge −1 (with two electrons trapped on metals)": {"values": 32, "how_many_of_those_are_of_a_form_that": {"is of a sort that in HSE06 is almost never as stable as charge +1, except in Ga-rich films with no In": 32, "lies over another that a wider search found at its site": 4, "is shallow in r²SCAN, and may ionise in a larger cell": 9, "leaves a lasting rearrangement of the film": 15}, "mean": {"r²SCAN": -0.22}, "standard_deviation": {"r²SCAN": 1.04}, "least": {"r²SCAN": -3.0}, "most": {"r²SCAN": 2.0}}, "the change from the perfect film in the number of the cell's O with an initial-state shift of over +0.8 eV at charge −1": {"values": 32, "how_many_of_those_are_of_a_form_that": {"is of a sort that usually isn't the lowest at this charge": 32, "leaves a lasting rearrangement of the film": 10}, "mean": {"r²SCAN": -0.06}, "standard_deviation": {"r²SCAN": 0.76}, "least": {"r²SCAN": -2.0}, "most": {"r²SCAN": 2.0}}}